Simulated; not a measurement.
{"formula": "Al2MoF9", "space_group": "P-3m1", "property": "electronic permittivity and Born charges", "method": {"name": "HSE06 perturbation theory, with the ions held, on the structure from r²SCAN+U (U = 2.7 eV on Mo), in its magnetic order and averaged over that order's domains", "program": "dft", "known_error": "In our tests of HSE06 on 15 magnetic insulators, beside four in which it gave no value or didn't finish, the electronic permittivity was typically 6% from the measured one, and no crystal's mean error was much over 10%, except in two compounds of Eu, whose values were 20 and 51% too high, but no tested crystal had a moment on a 4d or 5d metal."}, "notes": ["The indices and the reflectance, at normal incidence, hold well below the gap and above the vibrations, and the polarisability is by Clausius and Mossotti's relation. A single permittivity is a mean over directions, and the single index and the reflectance follow from the mean electronic permittivity. The principal indices are listed lowest first, and the birefringence is their spread.", "Tensors have x along a and y in the plane of a and b, and a Born tensor is that of the atom at its site's listed position, with a row for each direction of the field. An element's sites are numbered in the structure's order.", "The structure's stability wasn't tested in HSE06.", "The remaining notes are on the crystal's structure and ground state.", "The gap in r²SCAN+U may be too narrow, but a U on Mo or W can also open a gap in a crystal that is really a metal.", "r²SCAN+U can choose the wrong magnetic order, or give one to a crystal that really has none."], "structure": {"cell": {"a": 5.275, "c": 6.665}, "sites": [["Al", "2d", "1/3", "2/3", 0.3507], ["Mo", "1a", 0, 0, 0], ["F", "3f", 0.5, 0, 0.5], ["F", "6i", 0.1753, 0.8247, 0.1913]], "relaxed_in": "r²SCAN+U (U = 2.7 eV on Mo)", "starting_structure": "a calculated one, made by putting other elements into a structure from the Materials Project or the Crystallography Open Database and relaxing it with the learned potential PET-OMat"}, "values": {"electronic_permittivity": 1.98, "refractive_index": 1.41, "principal_refractive_indices": [1.407, 1.407, 1.412], "birefringence": 0.006, "reflectance_below_the_gap": 0.029, "electronic_polarisability_Å3_per_formula_unit": 9.47, "electronic_permittivity_tensor": [[1.98, 0, 0], [0, 1.98, 0], [0, 0, 1.99]], "born_charges_e": [{"site": "Al", "mean": 3.26, "tensor": [[3.23, 0, 0], [0, 3.23, 0], [0, 0, 3.31]]}, {"site": "Mo", "mean": 3.24, "tensor": [[3.15, 0, 0], [0, 3.15, 0], [0, 0, 3.42]]}, {"site": "F1", "mean": -1.05, "tensor": [[-0.73, 0, 0], [0, -1.32, -0.38], [0, -0.53, -1.09]]}, {"site": "F2", "mean": -1.1, "tensor": [[-1.34, 0.44, -0.69], [0.44, -0.83, 0.4], [-0.59, 0.34, -1.13]]}]}, "ground_state": {"method": "r²SCAN+U", "program": "dft", "energy_above_hull_meV_per_atom": 32, "magnetic_order": "antiferromagnetic"}, "run_times": {"this_property": ["HSE06 single point (24 atoms, 12 k-points, spin-polarised): 31 s on 16 vCPUs (Intel Xeon).", "HSE06 DFPT permittivity and Born charges with their ground state (24 atoms, 12 k-points, further k-points of its own for the field's response, spin-polarised): 6.3 min on 32 vCPUs (Intel Xeon).", "Together these used 3.5 vCPU-hours."]}}